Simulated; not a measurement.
{"formula": "Ni21Ga2B6", "space_group": "Fm-3m", "property": "phonon-limited electrical resistivity", "method": {"name": "An attempt at harmonic phonons and their coupling to each spin's electrons by linear response in PBEsol, without spin–orbit coupling", "program": "dft", "known_error": "It leaves out magnons and disorder of the spins, and in our tests it gave 0.24 to 0.79 times the measured resistivities of seven magnets that are ordered at 300 K, and Fe's current a polarisation of 21%, against 77% measured in a film (arXiv:2412.20531)."}, "notes": ["It's in PBEsol since we don't run r²SCAN's linear response on magnets.", "The remaining notes are on the crystal's structure and ground state.", "r²SCAN can give a metal moments that are too large, or that the real one lacks, and can choose the wrong order."], "values": {"resistivity_300K_microohm_cm": null}, "structure": {"cell": {"a": 10.372}, "sites": [["Ni", "4a", 0, 0, 0], ["Ni", "32f", 0.3823, 0.3823, 0.3823], ["Ni", "48h", 0, 0.1686, 0.1686], ["Ga", "8c", 0.25, 0.25, 0.25], ["B", "24e", 0.2739, 0, 0]], "relaxed_in": "r²SCAN", "starting_structure": "a calculated one from the Materials Project"}, "ground_state": {"method": "r²SCAN", "program": "dft", "energy_above_hull_meV_per_atom": 0, "magnetic_order": "ferromagnetic"}, "notes_on_the_results": {"notes": ["No value is given. PBEsol loses its moments, so the response would be of another state than the ground state's. Either state may be the real one."]}, "run_times": {"this_property": ["PBEsol single point, 2 runs (29 atoms): 8 s (3×3×3 k-mesh, spin-polarised) and 9 s (7×7×7 k-mesh) on 4 vCPUs (AMD EPYC).", "PBEsol single point (29 atoms, 7×7×7 k-mesh, spin-polarised): 21 s on 16 vCPUs (Intel Xeon).", "PBEsol relaxation (29 atoms, 5×5×5 k-mesh, 5 steps): 15 s on 16 vCPUs (Intel Xeon).", "Together these used 11 vCPU-minutes."]}}